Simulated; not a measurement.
{"formula": "LuBiO2", "space_group": "R-3m", "property": "phonon spectrum", "method": {"name": "harmonic phonons by finite displacements in r²SCAN", "program": "The DFT code for the forces and phonopy 4.13 for the interpolation, with our own scripts for the force constants and sums", "known_error": "In our tests on crystals that r²SCAN makes metals without moments, the entropy at 298 K was typically 2% from the measured one and at worst 13% too low (13 crystals), the highest optical frequency at Γ, without any longitudinal shift, typically 4% and at worst 14% (14), and the zone's boundary wasn't tested."}, "notes": ["The force constants are from frozen waves at 8 distinct wavevectors, on a superlattice that is at least 13 Å across.", "The electrons are smeared by 0.15 eV, which weakens any anomaly that comes from the Fermi surface.", "The sums over the modes are given whether or not the crystal survives to each temperature, and leave out anharmonicity, thermal expansion and the electrons' part.", "The k-points can move a metal's low modes far: in our tests a denser mesh raised one by half in one metal, and made a large imaginary one real in another.", "An instability that the Fermi surface causes between the calculated wavevectors could be missed, as could a weak one to a uniform strain.", "The Debye temperature is that of a Debye spectrum with the same mean frequency, and can lie far from the usual one, which rests on the sound waves.", "Wavevectors q are in the reciprocal axes of the conventional cell.", "The vibrations are calculated without spin–orbit coupling, which can shift them with such heavy atoms."], "caution": "Some of these results are doubtful; see the notes after them.", "values": {"has_imaginary_modes": false, "highest_frequency_cm-1": 567, "optical_frequencies_at_gamma_cm-1": [53, 53, 115, 250, 275, 275, 387, 387, 565], "frequencies_at_zone_boundary_cm-1": {"q = (0, 0, 3/2)": [32, 32, 39, 39, 103, 118, 269, 269, 391, 391, 424, 558], "q = (0, 1/2, 1)": [38, 54, 76, 102, 109, 204, 278, 337, 355, 404, 418, 512], "q = (1/2, 0, 1/2)": [39, 82, 85, 90, 108, 200, 314, 329, 330, 362, 461, 508]}, "dispersion_cm-1": {"(ζ, 0, 0)": {"ζ = 0": [0, 0, 0, 53, 53, 115, 251, 275, 275, 387, 387, 566], "ζ = 3/8*": [43, 54, 91, 103, 106, 186, 265, 321, 368, 377, 430, 527], "ζ = 3/4": [49, 66, 83, 85, 113, 149, 299, 305, 347, 379, 448, 532], "ζ = 9/8*": [39, 57, 60, 68, 92, 127, 278, 301, 356, 385, 418, 551], "ζ = 3/2": [38, 54, 76, 102, 109, 204, 278, 337, 355, 404, 418, 512]}, "(ζ, ζ, 0)": {"ζ = 0": [0, 0, 0, 53, 53, 115, 251, 275, 275, 387, 387, 566], "ζ = 1/6*": [34, 59, 86, 94, 122, 154, 252, 320, 375, 387, 405, 533], "ζ = 1/4": [56, 73, 87, 93, 142, 183, 269, 333, 370, 389, 437, 507], "ζ = 1/3*": [66, 74, 83, 90, 171, 171, 305, 317, 365, 397, 461, 479], "ζ = 1/2": [38, 54, 76, 102, 109, 204, 278, 337, 355, 404, 418, 512]}, "(0, 0, ζ)": {"ζ = 0": [0, 0, 0, 53, 53, 115, 251, 275, 275, 387, 387, 566], "ζ = 3/8*": [9, 9, 35, 52, 52, 124, 274, 274, 275, 388, 388, 567], "ζ = 3/4*": [18, 18, 49, 49, 65, 130, 272, 272, 336, 389, 389, 567], "ζ = 9/8*": [26, 26, 43, 43, 89, 125, 270, 270, 391, 391, 397, 563], "ζ = 3/2": [32, 32, 39, 39, 103, 118, 269, 269, 391, 391, 424, 558]}}, "density_of_states": {"bin_width_cm-1": 40, "percent_of_modes": [2, 20, 17, 5, 6, 0, 3, 9, 9, 12, 4, 4, 4, 4, 0]}, "mean_frequency_cm-1": 239, "mean_frequency_by_element_cm-1": {"Lu": 128, "Bi": 74, "O": 378}, "debye_temperature_of_the_mean_frequency_K": 459, "widest_gap_cm-1": 46, "branch_groups": [{"branches": 6, "range_cm-1": [0, 204], "kinetic_energy_percent": {"Bi": 50, "Lu": 48}}, {"branches": 5, "range_cm-1": [250, 462], "kinetic_energy_percent": {"O": 97}}, {"branches": 1, "range_cm-1": [479, 567], "kinetic_energy_percent": {"O": 99}}], "zero_point_energy_meV_per_atom": 44.5, "vibrational_free_energy_meV_per_atom": {"50 K": 44, "100 K": 39, "200 K": 22, "298 K": -5, "600 K": -128, "1000 K": -348}, "vibrational_entropy_J_per_K_mol_atoms": {"50 K": 4.6, "100 K": 11.4, "200 K": 22.2, "298 K": 30.3, "600 K": 46.4, "1000 K": 58.9}, "isochoric_heat_capacity_J_per_K_mol_atoms": {"50 K": 7.3, "100 K": 12.4, "200 K": 18.8, "298 K": 21.6, "600 K": 24.0, "1000 K": 24.6}, "isochoric_specific_heat_at_298_K_J_per_g_K": 0.208, "mean_on_site_force_constant_N_per_m": {"Lu": 211, "Bi": 80, "O": 142}, "rms_displacement_along_one_axis_at_298_K_Å": null, "rms_displacement_along_one_axis_at_0_K_Å": null, "rms_displacement_by_axis_at_298_K_Å": null}, "structure": {"cell": {"a": 3.426, "c": 20.675}, "sites": [["Lu", "3a", 0, 0, 0], ["Bi", "3b", 0, 0, 0.5], ["O", "6c", 0, 0, 0.3846]], "relaxed_in": "r²SCAN", "starting_structure": "a calculated one from the Alexandria database"}, "ground_state": {"method": "r²SCAN", "program": "dft", "energy_above_hull_meV_per_atom": 114, "magnetic_order": "none"}, "notes_on_the_results": {"notes": ["No mode is imaginary at the wavevectors that were calculated. Between them the interpolation dips to 6i cm⁻¹ in a few modes, which is probably its own error.", "The zone's boundary is listed only where a wave doubles the cell. The softest mode there has 87% of its kinetic energy on Lu and 13% on O, and moves the atoms mostly perpendicular to c.", "The displacements are unsettled and may be far off, and the sums at 50 to 200 K are less sure than the rest, since they rest on the longest waves, which the interpolation makes too soft.", "It's calculated as a metal, without LO–TO splitting, so if the real crystal has a gap, the top of each band of modes may be too low.", "The dispersion's lines are in the reciprocal axes of the conventional cell, and run from Γ up to the wave that doubles the primitive cell. A point with * is interpolated, which is least sure for the lowest branches, and can make a real mode imaginary. Here the interpolation may well make the lowest modes too soft."]}, "run_times": {"this_property": ["r²SCAN single point (4 atoms, 3,136 k-points): 37 s on 4 vCPUs (Intel Xeon).", "r²SCAN single point, 33 runs: from 18 s (4 atoms, 3,136 k-points) to 4.2 min (16 atoms, 784 k-points) on 16 vCPUs, summing to 48 min.", "phonopy, phonon spectrum and thermal properties from given force constants (4 atoms): 2 s on 4 vCPUs (AMD EPYC).", "phonopy, phonon density of states from given force constants (4 atoms): 1 s on 4 vCPUs (AMD EPYC).", "phonopy, phonon dispersion from given force constants (4 atoms): 2 s on 4 vCPUs (AMD EPYC).", "Together these used 13 vCPU-hours."]}}